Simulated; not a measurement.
{"formula": "Pd5Pt4", "space_group": "I4/mmm", "property": "orbital make-up of the electronic states", "method": {"name": "r²SCAN, with Löwdin's projections of the states", "program": "our DFT code", "known_error": "In our tests on 61 crystals, our DFT code and VASP agreed within 0.05 eV on a centre and 1 point on a share nine times in ten, but another choice of orbitals often changes a share by 10 to 60% of itself, and typically moves a centre by 0.1 eV, or by 0.3 for an early metal's d and 0.7 for a metal's p."}, "notes": ["Our DFT code projects the states on free atoms' orbitals, made orthogonal by Löwdin's method, and our own script averages over energy, so counts and shares are approximate.", "A shell's centre is the mean energy of the middle 80% of its filled states, over all its element's atoms, and its marks are the means around their 10% and 90% points. Its count includes its share of the bonds, so a formally empty shell has one too.", "Energies are from the Fermi level, and states are counted down to −12 eV. A shell may have gaps between its marks, so its centre is a mean and needn't be a level. Weight in a distant band can pull a mark far out, and the centre too.", "Densities of states are of both spins, and are converged to about 5%, except beside narrow peaks and in dips. Those at the Fermi level are averaged over about 0.1 eV, so beside a steep edge they take in its tail.", "The rest of the states lies in shells that aren't named, such as most elements' outer s, or in no orbital, as between the atoms. Most metals' empty p shells aren't projected on, so their neighbours' counts and shares take in part of that weight.", "These states are calculated without spin–orbit coupling, which would split Pt 5d."], "values": {"filled_shells": {"Pd 4d": {"electrons_per_atom": 9.2, "centre_eV": -2.65, "lower_mark_eV": -4.9, "upper_mark_eV": -0.7}, "Pt 5d": {"electrons_per_atom": 8.9, "centre_eV": -3.19, "lower_mark_eV": -5.6, "upper_mark_eV": -0.8}}, "states_at_the_fermi_level_per_eV_per_atom": 1.41, "mean_states_per_eV_per_atom_in_ranges_from_the_fermi_level": {"−1.5 to 0 eV": 1.82, "−0.3 to 0 eV": 1.34, "0 to 0.3 eV": 1.24, "0 to 1.5 eV": 0.52}, "shares_at_the_fermi_level_percent": {"Pd 4d": 55, "Pt 5d": 39, "the rest": 7}, "states_at_the_fermi_level_per_eV_per_atom_of_its_element": {"Pd 4d": 1.39, "Pt 5d": 1.23}}, "structure": {"cell": {"a": 9.976, "c": 2.753}, "sites": [["Pd", "2a", 0, 0, 0], ["Pd", "8h", 0.3341, 0.3341, 0], ["Pt", "8i", 0.3317, 0, 0]], "relaxed_in": "r²SCAN", "starting_structure": "a calculated one from the Alexandria database"}, "ground_state": {"method": "r²SCAN", "program": "our DFT code", "energy_above_hull_meV_per_atom": 52, "magnetic_order": "none"}, "notes_on_the_results": {"notes": ["Within 1.5 eV of the Fermi level the density of states, per eV and atom and averaged over about 0.1 eV, is highest (3.10) at −1.30 eV. It stays above half of that from −1.83 to −0.83 eV, which reaches beyond those 1.5 eV. Within 1.5 eV of the Fermi level it is lowest (0.23) at +0.90 eV."]}, "run_times": {"this_property": ["Our DFT code, r²SCAN single point with density of states (9 atoms, 13×13×13 k-mesh, 25×25×25 k-mesh for the density of states): 70 s on 16 vCPUs (AMD EPYC)."]}}